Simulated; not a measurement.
{"formula": "NaYTeS", "space_group": "R3m", "property": "Bader charges", "method": {"name": "r²SCAN+rVV10, with Bader's analysis of the density", "program": "our DFT code", "known_error": "In our tests on over 100 crystals, our DFT code's and VASP's mean charges of an element differed by 0.01 e in the median, and by about 0.3 e at most, in perchlorates, where our DFT code's match a calculation with all the electrons."}, "notes": ["A Bader charge is not an oxidation state: in a salt it's usually smaller, and in an alloy it also counts how the atoms share the space.", "Our own script averages the atoms' charges, and gives any maximum of the density on a bond between two like atoms of a non-metal or metalloid to those atoms.", "The values leave out spin–orbit coupling.", "The remaining notes are on the crystal's structure and ground state.", "The gap in r²SCAN+rVV10 is typically 20 to 30% too narrow, by our tests.", "With spin–orbit coupling a gap in r²SCAN+rVV10 is usually too narrow, so it needn't be nearer the real one than the gap without."], "structure": {"cell": {"a": 4.166, "c": 21.139}, "sites": [["Na", "3a", 0, 0, 0], ["Y", "3a", 0, 0, 0.4825], ["Te", "3a", 0, 0, 0.2378], ["S", "3a", 0, 0, 0.7499]], "relaxed_in": "r²SCAN+rVV10", "starting_structure": "a calculated one from the Open Quantum Materials Database"}, "values": {"mean_charges_e": {"Na": 0.86, "Y": 1.94, "Te": -1.33, "S": -1.48}, "mean_basin_volumes_Å3": {"Na": 9.7, "Y": 15.4, "Te": 45.3, "S": 35.5}}, "ground_state": {"method": "r²SCAN+rVV10", "program": "our DFT code", "energy_above_hull_meV_per_atom": 41, "magnetic_order": "none"}, "run_times": {"this_property": ["Our DFT code, r²SCAN+rVV10 single point with Bader charges (4 atoms, 392 k-points): 16 s on 4 vCPUs (Intel Xeon)."]}}